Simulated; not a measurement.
{"formula": "Mg2Si2As3P", "space_group": "C2", "property": "point defect", "of": {"defect": "As vacancy", "site": ["As", "2a", 0, 0.7034, 0]}, "method": {"name": "DD-RSH-CAM supercell at one k-point, with the atoms held where r²SCAN left them after a search in PBEsol, and corrected for its size", "program": "VASP 6.6.1, with our DFT code for the band gap and the permittivities, and pydefect 0.10.1 for the correction", "known_error": "Seven anion vacancies' levels were 0.2 eV from measured ones on average."}, "notes": ["The remaining notes are on the crystal's structure and ground state.", "The gap in r²SCAN is typically 20 to 30% too narrow, by our tests."], "caution": "Some of these results are doubtful; see the notes after them.", "structure": {"cell": {"a": 12.021, "b": 5.885, "c": 5.848, "beta": 118.53}, "sites": [["Mg", "4c", 0.1212, 0, 0.8647], ["Si", "4c", 0.123, 0.4879, 0.3784], ["As", "2a", 0, 0.7034, 0], ["As", "4c", 0.2501, 0.7409, 0.7149], ["P", "2b", 0, 0.2853, 0.5]], "relaxed_in": "r²SCAN", "starting_structure": "a calculated one from the Open Quantum Materials Database"}, "values": {"host_band_gap_eV": 1.96, "stable_charges": [3, 2, 1, 0, -1], "transition_levels": [{"charges": "+3/+2", "above_valence_band_eV": 0.33, "below_conduction_band_eV": 1.64}, {"charges": "+2/+1", "above_valence_band_eV": 0.43, "below_conduction_band_eV": 1.53}, {"charges": "+1/0", "above_valence_band_eV": 0.84, "below_conduction_band_eV": 1.12}, {"charges": "0/-1", "above_valence_band_eV": 1.1, "below_conduction_band_eV": 0.87}]}, "ground_state": {"method": "r²SCAN", "program": "our DFT code", "energy_above_hull_meV_per_atom": 2, "magnetic_order": "none"}, "notes_on_the_results": {"notes": ["Charges from +3 to −1 were calculated, in a supercell of 48 atoms whose images lie 10.7 Å apart. There, at one mean-value k-point, away from Γ, VASP relaxed 14 defect structures with PBEsol, and then, with r²SCAN, the best at each charge that the defect held. A relaxation stops, often at its first step in the second functional, once it is predicted to gain under 4 meV more in the first or 8 meV in the second, and that gain is counted. One that runs out of steps may have up to 50 meV left. The size correction (after Kumagai and Oba) uses a static permittivity of 10.6 to 10.9 by axis. Of two sites it is on the one that is lowest at a charge of +3, by 0.07 eV in PBEsol. Its other charges were started only there, and on another site its levels may differ.", "VASP then ran DD-RSH-CAM on five of the defect's structures and on the perfect cell, with the atoms held. Those are the states that were stable in r²SCAN or might become so, and the hybrid hasn't tested any other charge. The valence-band top is the perfect cell's highest level, moved by r²SCAN's step from its k-point to the true top, and the gap of 2.0 eV is DD-RSH-CAM's by our DFT code. DD-RSH-CAM's share of exact exchange falls from 100% at short range to 12% at long range, which is the inverse of the crystal's electronic permittivity, and is half way between at 0.4 Å.", "As the Fermi level rises through the gap, the defect's charge goes from +3 to +2, then +1, then 0, then −1. (+3/+2) lies 0.33 eV above the valence-band top and 1.64 eV below the conduction-band bottom. (+2/+1) lies 0.43 eV above the valence-band top and 1.53 eV below the conduction-band bottom. (+1/0) lies 0.84 eV above the valence-band top and 1.12 eV below the conduction-band bottom. (0/−1) lies 1.10 eV above the valence-band top and 0.87 eV below the conduction-band bottom.", "Counting from the valence-band top, the study from r²SCAN's energies, in HSE06's gap of 1.8 eV, has (+3/+2) at 0.16 eV; (+2/+1) at 0.22 eV; (+1/0) at 0.71 eV; (0/−1) at 0.99 eV. That puts (+3/+2) 1.67 eV, (+2/+1) 1.62 eV, (+1/0) 1.13 eV and (0/−1) 0.85 eV below HSE06's conduction-band bottom.", "At a charge of +3, its 2 nearest Si (at first 2.36 Å away) move about 0.6 Å outwards, and its 2 nearest Mg (at first 2.63 Å away) move about 0.35 Å outwards. At a charge of +2, with one unpaired electron and 50% of the atoms' spin on one Si, its 2 nearest Si (at first 2.36 Å away) move by 0.1 to 0.6 Å outwards, and its 2 nearest Mg (at first 2.63 Å away) move about 0.25 Å outwards. At a charge of +1, its 2 nearest Si (at first 2.36 Å away) move about 0.25 Å inwards, and its 2 nearest Mg (at first 2.63 Å away) move about 0.25 Å outwards. At a charge of 0, with one unpaired electron and 50% of the atoms' spin on two Si, its 2 nearest Si (at first 2.36 Å away) move about 0.1 Å inwards, and its 2 nearest Mg (at first 2.63 Å away) move about 0.25 Å inwards. At a charge of −1, its 2 nearest Si (at first 2.36 Å away) move about 0.15 Å inwards, and its 2 nearest Mg (at first 2.63 Å away) move about 0.45 Å inwards.", "The charge +2 is stable by only 0.05 eV, which is within this method's error, so it may not be stable at all."]}, "run_times": {"this_property": ["Our DFT code, r²SCAN DFPT permittivity and Born charges with their ground state (8 atoms, 75 k-points, further k-points of its own for the field's response): 29 s on 16 vCPUs (AMD EPYC).", "Our DFT code, RPA@r²SCAN dielectric matrix at one q-point with its ground state (8 atoms, 4 k-points, 758 empty bands, 150 eV screening cutoff): 17 s on 16 vCPUs (AMD EPYC).", "Our DFT code, DD-RSH-CAM single point (8 atoms, 60 k-points): 63 s on 16 vCPUs (AMD EPYC).", "Our DFT code, DD-RSH-CAM's screened stand-in single point with band energies (8 atoms, 60 k-points, bands at 4 k-points): 76 s on 16 vCPUs (AMD EPYC).", "Our DFT code, r²SCAN single point (8 atoms, 60 k-points): 12 s on 4 vCPUs (Intel Xeon Platinum 8259CL).", "Our DFT code, HSE06 single point with band energies (8 atoms, 60 k-points, bands at 4 k-points): 65 s on 16 vCPUs (AMD EPYC).", "Our DFT code, r²SCAN single point with band energies (8 atoms, 5×5×5 k-mesh, bands at 4 k-points): 11 s on 4 vCPUs (AMD EPYC).", "Our DFT code, r²SCAN DFPT Γ-point phonons, permittivity and Born charges with their ground state (8 atoms, 75 k-points, further k-points of its own for the field's response): 75 s on 4 vCPUs (Intel Xeon 6975P-C).", "pydefect, finite-size charge corrections, 19 runs: 2 to 3 s each on 4 vCPUs (AMD EPYC), summing to 55 s.", "Its runs, timed or not, include those on the perfect crystal, and the semilocal search for the defect's structures."]}}